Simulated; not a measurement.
{"material": "amorphous Al₇₀Hf₁₃Si₉La₈ oxynitride with 7% N", "nominal_atomic_percent": {"Al": 27.39, "Hf": 5.09, "La": 3.13, "N": 4.26, "O": 56.61, "Si": 3.52}, "how_its_cells_were_made": "The learned potential PET-MAD-S 1.6 cooled 6 melts of about 99 atoms (starting temperature 3100 to 3600 K) at 69 to 80 K/ps, with its pressure corrected to DFT's, to 45% of their starting temperature, and then to 300 K in a few ps. VASP, in r²SCAN+rVV10 without spin, then relaxed each glass's atoms and volume at 0 K. Springs kept the hot anions from pairing. So fast a quench leaves more disorder than a real glass has, and the composition may really crystallise or unmix.", "cell": "Number 5 of 6. One cell's values scatter about the glass's.", "atoms_in_the_cell": {"Al": 27, "Hf": 5, "La": 3, "N": 4, "O": 57, "Si": 4}, "structure": {"method": "A learned potential's quench, last relaxed in r²SCAN+rVV10 by our DFT code.", "cubic_cell_side_angstrom": 10.531, "positions_angstrom": {"Al": [[3.41, 9.34, 4.44], [2.42, 6.26, 2.89], [3.49, 9.44, 1.18], [3.1, 1.03, 7.81], [8.7, 8.45, 10.22], [6.37, 6.88, 8.79], [2.6, 6.61, 5.98], [9.69, 6.38, 6.01], [7.18, 2.28, 8.3], [1.51, 3.54, 2.12], [3.73, 6.8, 0.19], [6.41, 2.61, 3.4], [1.09, 8.15, 4.45], [9.51, 9.75, 2.21], [7.27, 0.66, 0.75], [1.52, 5.07, 10.24], [5.52, 1.92, 6.31], [0.96, 0.43, 5.98], [9.17, 3.41, 6.35], [10.44, 2.03, 4.0], [4.32, 1.6, 2.1], [2.66, 1.98, 0.09], [9.09, 4.45, 3.45], [6.11, 4.62, 6.8], [6.87, 7.72, 5.77], [8.89, 9.25, 4.73], [4.54, 8.86, 7.24]], "Hf": [[6.11, 10.08, 3.97], [4.59, 3.88, 9.56], [8.32, 10.37, 7.33], [7.68, 5.2, 0.86], [3.23, 3.26, 4.94]], "La": [[5.52, 5.88, 3.57], [1.56, 8.72, 8.61], [9.98, 2.02, 9.94]], "N": [[7.39, 4.08, 2.81], [1.32, 3.39, 0.32], [2.95, 7.46, 4.32], [9.88, 8.26, 1.08]], "O": [[6.23, 1.21, 2.12], [8.97, 6.14, 7.6], [4.09, 2.91, 0.74], [7.58, 3.63, 7.08], [7.8, 6.95, 9.86], [1.31, 1.96, 5.09], [6.19, 8.11, 7.51], [1.26, 0.66, 0.37], [10.27, 3.87, 7.69], [7.14, 9.32, 0.31], [6.01, 4.62, 0.17], [9.35, 5.71, 2.11], [3.2, 5.42, 9.77], [9.83, 10.28, 5.95], [2.43, 4.49, 3.28], [9.09, 2.31, 4.99], [6.11, 8.01, 4.18], [5.07, 8.9, 1.77], [7.34, 1.86, 10.01], [10.46, 3.4, 2.92], [1.29, 6.1, 1.15], [3.76, 0.54, 0.71], [3.08, 2.32, 8.96], [0.79, 7.13, 6.01], [3.85, 6.38, 1.86], [6.37, 1.45, 4.77], [3.24, 7.61, 7.29], [2.85, 4.89, 5.92], [9.45, 4.87, 5.15], [4.19, 0.1, 3.42], [10.25, 8.96, 3.71], [0.72, 6.82, 3.28], [6.44, 6.0, 5.76], [8.99, 0.43, 0.94], [3.74, 1.66, 6.28], [2.31, 1.87, 2.42], [6.82, 6.9, 1.72], [5.49, 2.91, 8.04], [5.21, 3.65, 5.61], [8.03, 9.87, 3.23], [8.98, 4.47, 9.89], [7.37, 9.58, 5.69], [5.3, 7.46, 10.14], [0.09, 0.69, 2.83], [8.92, 1.64, 7.86], [2.13, 9.59, 2.33], [4.62, 2.88, 3.35], [4.69, 9.55, 5.64], [3.73, 10.0, 8.29], [1.84, 9.67, 5.19], [2.83, 8.29, 10.52], [8.64, 7.59, 5.37], [0.53, 5.97, 9.12], [1.4, 0.47, 7.67], [5.57, 5.44, 8.27], [6.54, 0.84, 7.39], [9.22, 9.3, 8.77]], "Si": [[6.15, 8.12, 0.89], [10.48, 6.87, 1.82], [9.76, 5.14, 8.58], [1.48, 0.5, 1.99]]}}, "density": {"method": "The volume that VASP's r²SCAN+rVV10 gave after the learned potential's quench.", "known_error": "It was 4% from the measured density (root mean square) in 45 oxide glasses and dense films.", "g_per_cm3": 4.43}, "thermal_conductivity": {"method": "Calculated by the harmonic theory of Allen and Feldman, in r²SCAN+rVV10 without spin, by our plane-wave PAW DFT code. That relaxed the cell's atoms again at its volume, to 0.003 eV/Å, and found its force constants by perturbation theory, at 500 eV and Γ. They were interpolated to 4×4×4 wavevectors, with the long-ranged forces of the Born charges. A mode's diffusivity sums its couplings to the others by the heat flux, and we gave that sum's delta function a Gaussian's standard deviation of 1.4 meV, which is four spacings of the lower half of the modes. The modes have Bose–Einstein statistics, and the structure is frozen at every temperature. Anharmonicity, the long free paths of sound waves, any electrons' heat and a film's interfaces are left out.", "known_error": "It usually reads low, and it failed its check on films. For about 55 bulk oxide glasses at room temperature, it gave a median 0.8 of the measured value, and 0.65 to 1.1 for eight in ten. About a quarter of those were measured as diffusivities, which we multiplied by our own heat capacities. For 19 oxide and nitride films the median was 0.8 too, but that range was 0.5 to 1.6, and it predicted the changes between one laboratory's films no better than assuming none. In–Zn and In–Ga–Zn oxides read 0.45 to 0.75, and no oxide of Hf or Zr could be checked. Other temperatures are nearly unchecked, and the cold values can be much lower still, as Si₃N₄'s was at 100 K.", "at_300_k_w_per_m_k": 0.999, "along_x_y_and_z_at_300_k_w_per_m_k": [0.98, 1.03, 0.992], "by_temperature_w_per_m_k": {"100 K": 0.405, "150 K": 0.618, "200 K": 0.782, "250 K": 0.906, "300 K": 0.999, "400 K": 1.12, "500 K": 1.19, "600 K": 1.24}}, "dielectric_response": {"method": "Perturbation theory in r²SCAN+rVV10 by our DFT code, on a shifted 2×2×2 mesh, with the ions' part from the harmonic modes at Γ. One soft mode can dominate that part in a cell.", "known_error": "These weren't themselves checked against measurements. In 356 oxide cells both constants were a median 2% above those of a method in VASP, whose static constant erred by about 25% against measured oxides. That one was 1.6 to 1.8 times too high for five of nine films with much La or Zr, and only 0.4 to 0.6 of the four highest measured constants, those of Nb₂O₅, SrTa₂O₆, LaLuO₃ and a bismuth borate.", "electronic_dielectric_constant": 3.24, "static_dielectric_constant": 10.9, "mean_born_charges_e": {"Al": 2.77, "Hf": 4.61, "La": 3.99, "N": -2.28, "O": -2.0, "Si": 3.25}}, "run_times": ["r²SCAN+rVV10 relaxation, perturbation theory with a field and Allen–Feldman sums in our DFT code (100 atoms): 404 s on 16 vCPUs (AMD EPYC)."]}